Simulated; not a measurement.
{"formula": "NaIrTl2H6", "space_group": "P-3m1", "property": "relaxed structure and formation energy", "method": {"name": "r²SCAN", "program": "our DFT code", "known_error": "On compounds other than oxides and halides in our tests, it missed measured formation enthalpies by 0.06 eV per atom and volumes by 1.6% on average. Its competing phases and elements may have used any of our builds. Put on one zero, their energies agreed within 0.13 meV per atom in nine of ten, but about one magnetic run in fifty ended in another state."}, "notes": ["A learned potential took the relaxation's first steps, and DFT finished it. No distortion of lower symmetry was looked for, except any that an order of spins or orbitals brings, so the crystal may be unstable against one.", "The values with spin–orbit coupling rest on a further run, with no atom moved. All the others leave it out. In our tests on six compounds, our DFT code and VASP differed by 0.01 eV per atom on average in the coupling's effect on the formation energy.", "The hull is built from a list of measured and predicted phases of these elements, in the same method. Most of those were relaxed by a learned potential and then loosely by DFT, which in a few left the potential's cell as it was.", "In our tests the cohesive energies of 22 transition metals missed by 0.4 eV per atom on average, and a compound carries its elements' errors in proportion.", "Without spin–orbit coupling, which lowers free atoms of Tl, Pb, Bi and Po, the cohesive energy is too high.", "The formation energy leaves out zero-point energy, which matters with so much hydrogen.", "The formation energy is relative to bcc Na, fcc Ir, hcp Tl and H₂ molecules.", "Our list of phases has no other structure of this formula, so none was compared.", "The gap in r²SCAN is typically 20 to 30% too narrow, by our tests."], "structure": {"cell": {"a": 5.419, "c": 5.755}, "sites": [["Na", "1a", 0, 0, 0], ["Ir", "1b", 0, 0, 0.5], ["Tl", "2d", "1/3", "2/3", 0.2756], ["H", "6i", 0.1478, 0.8522, 0.6627]], "relaxed_in": "r²SCAN", "before_relaxation": {"source": "a calculated one from the Alexandria database", "space_group": "P-3m1", "cell": {"a": 5.4, "c": 5.75}, "sites": [["Na", "1a", 0, 0, 0], ["Ir", "1b", 0, 0, 0.5], ["Tl", "2d", "1/3", "2/3", 0.2712], ["H", "6i", 0.15, 0.85, 0.6637]]}}, "values": {"formation_energy_eV_per_atom": -0.131, "energy_above_hull_meV_per_atom": 52, "cohesive_energy_eV_per_atom": 2.77, "band_gap_eV": 2.41, "gap_is_direct": false, "least_direct_gap_eV": 2.64, "density_g_per_cm3": 7.15, "volume_Å3_per_atom": 14.64, "magnetic_order": "none", "formation_energy_with_spin_orbit_eV_per_atom": -0.106, "band_gap_with_spin_orbit_eV": 2.34, "least_direct_gap_with_spin_orbit_eV": 2.5, "dimensions_of_bonding": 3, "is_polar": false, "nearest_neighbours_Å": {"Ir–H": 1.67, "Na–H": 2.39, "Tl–H": 2.74}, "neighbours": {"Na": "6 H at 2.39 Å", "Ir": "6 H at 1.67 Å [IrH₆ octahedron]", "Tl": "9 H (6 at 2.74 and 3 at 2.83 Å)", "H": "1 Ir at 1.67 Å, 1 Na at 2.39 Å and 3 Tl (2 at 2.74 and 1 at 2.83 Å)"}, "shortest_distances_of_other_pairs_Å": {"Na–Ir": 2.88, "Ir–Tl": 3.38, "Na–Tl": 3.51}, "lowest_mixture_of_other_formulas": [{"formula": "Na2IrH7", "space_group": "Cmcm", "share_of_atoms": 0.5, "formation_energy_eV_per_atom": -0.366, "structure_is_from": "our own calculations"}, {"formula": "H2", "share_of_atoms": 0.25}, {"formula": "Tl", "share_of_atoms": 0.2}, {"formula": "Ir", "share_of_atoms": 0.05}], "energy_above_that_mixture_meV_per_atom": 52}, "notes_on_the_results": {"notes": ["Through its 6 H, Na shares faces with 2 Ir, edges with 6 Tl, and corners with 6 Tl. Through its 6 H, Ir shares faces with 2 Na and 6 Tl. Through its 9 H, Tl shares faces with 3 Ir and 3 Tl, edges with 3 Na, and corners with 3 Na and 6 Tl.", "No moments survive from a start with parallel spins.", "The band gap is indirect, from M to L. The least direct gap lies at a point near k = (0, 0.41, 0.35). Here k is in the reciprocal axes of the conventional cell."]}, "run_times": {"relaxation_and_ground_state": ["The learned potential PET-MAD, first guess at the structure, which DFT may not use (10 atoms): 10 s on 4 vCPUs (AMD EPYC).", "Our DFT code, r²SCAN single point, 3 runs (10 atoms): from 7 s (4×4×4 k-mesh) to 13 s (336 k-points) on 4 vCPUs (Intel Xeon), summing to 32 s.", "Our DFT code, r²SCAN relaxation (10 atoms, 100 k-points, 5 steps): 17 s on 4 vCPUs (Intel Xeon).", "Our DFT code, r²SCAN single point with band energies, 3 runs (10 atoms, 72 k-points): from 10 s (bands at 44 k-points) to 16 s (bands at 79 k-points) on 4 vCPUs (Intel Xeon), summing to 36 s.", "Our DFT code, r²SCAN+SOC single point with band energies (10 atoms, 4×4×4 k-mesh, bands at 10 k-points): 15 s on 4 vCPUs (Intel Xeon).", "Together these used 7.3 vCPU-minutes."]}}